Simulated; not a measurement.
{"formula": "Ti2InC", "space_group": "P6_3/mmc", "property": "the optical frequencies, with the atoms that move in each", "method": {"name": "lattice dynamics at Γ, starting from the crystal as relaxed in r²SCAN0", "program": "our DFT code", "run_in": "r²SCAN0", "as_run": ["Our DFT code calculated the vibrations at Γ from displacements in r²SCAN0, for the relaxed crystal. No second code here has checked a metal's vibrations in a hybrid."], "in_general": "The harmonic frequencies at the zone centre of the primitive cell are calculated in the ground state's own method and magnetic order, for a metal or an insulator. They leave out the longitudinal shift, anharmonicity and the rest of the zone, so they can't show that a crystal is stable. Against 15 or more crystals' measurements, r²SCAN's and HSE06's highest frequency was typically 2 or 3% off, more if soft. Our DFT code gives the force constants, or VASP the forces on displaced atoms, from which our own scripts take them. The scripts impose the crystal's symmetry and the acoustic sum rule, and find the modes."}, "values": {"lowest_optical_vibration_at_Γ_in_cm⁻¹": 71, "highest_vibration_at_Γ_without_the_longitudinal_shift_in_cm⁻¹": 654}, "structure": {"cell": {"a": 3.108, "c": 14.075}, "sites": [["Ti", "4f", "1/3", "2/3", 0.5783], ["In", "2c", "1/3", "2/3", 0.25], ["C", "2a", 0, 0, 0]], "relaxed_in": "r²SCAN0", "starting_structure": "a calculated one from the Materials Project"}, "notes_on_the_results": {"notes": ["Our DFT code calculated the vibrations at Γ from displacements in r²SCAN0, for the relaxed crystal. No second code here has checked a metal's vibrations in a hybrid.", "Optical vibrations at Γ in cm⁻¹, each with the element that has the largest share of its kinetic energy: 71 (×2, 100% In), 91 (×2, 89% Ti), 104 (×2, 48% In), 133 (98% In), 150 (90% Ti), 205 (48% In), 274 (×2, 100% Ti), 276 (×2, 100% Ti), 401 (100% Ti), 405 (98% Ti), 604 (90% C), 614 (90% C), 651 (×2, 89% C), 654 (×2, 89% C).", "Each element's frequency in cm⁻¹, if one of its atoms moved in every primitive cell, all in step, with the other atoms held, as a root mean square over sites and directions: Ti 281, In 102 and C 605. That leaves out the forces between an atom and its own copies, the nearest 3.1 Å away, so an atom that moved alone could be far faster. The root mean square of all the frequencies at Γ, with the three acoustic ones as zero, is 365 cm⁻¹."]}, "run_times": {"this_calculation": ["Our DFT code, r²SCAN0 finite-difference Γ-point phonons with their ground state (8 atoms, 1,024 k-points): 18 min on 32 vCPUs (AMD EPYC).", "Our DFT code, r²SCAN single point with band energies (8 atoms, 507 k-points, bands at 164 k-points): 11 s on 4 vCPUs (AMD EPYC).", "Together these used 9.6 vCPU-hours."]}}